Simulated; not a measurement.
{"formula": "TlPdInCl6", "space_group": "P312", "property": "effective masses", "method": {"name": "r²SCAN+rVV10 without spin–orbit coupling or phonons, as the bare bands' conductivity masses, averaged over each edge's carriers at 300 K", "program": "The DFT code and BoltzTraP2 26.3.1"}, "notes": ["A carrier's mass is the harmonic mean over directions.", "The distance to the next band is the least at one k-point, among the states within 0.1 eV of the edge.", "The masses are averaged over magnetic domains.", "Spin–orbit coupling on its heavy atoms can change the masses markedly.", "The moments are held in their order, which a real crystal may have lost at 300 K. Another order, even of nearly the same energy, can halve or double a heavy mass.", "The remaining notes are on the crystal's structure and ground state.", "Without a U, the gap in r²SCAN+rVV10 of a compound with moments on an open d shell can be several times too narrow.", "r²SCAN+rVV10 can choose the wrong magnetic order, or give one to a crystal that really has none."], "caution": "Some of these results are doubtful; see the notes after them.", "values": {"electron_mass_mₑ": 6.2, "electron_masses_by_direction_mₑ": {"in the ab plane": 6.3, "along c": 5.8}, "electron_density_of_states_mass_mₑ": 7.3, "effective_density_of_conduction_states_at_300_K_per_cm3": 4.9e+20, "distance_to_the_next_conduction_band_of_its_spin_eV": 0.01, "hole_mass_mₑ": 3.7, "hole_masses_by_direction_mₑ": {"in the ab plane": 3.9, "along c": 3.4}, "hole_density_of_states_mass_mₑ": 4.6, "effective_density_of_valence_states_at_300_K_per_cm3": 2.5e+20, "distance_to_the_next_valence_band_of_its_spin_eV": 0.07}, "structure": {"cell": {"a": 6.508, "c": 6.962}, "sites": [["Tl", "1a", 0, 0, 0], ["Pd", "1d", "1/3", "2/3", 0.5], ["In", "1f", "2/3", "1/3", 0.5], ["Cl", "6l", 0.0014, 0.3665, 0.707]], "relaxed_in": "r²SCAN+rVV10", "starting_structure": "a calculated one from the Alexandria database"}, "ground_state": {"method": "r²SCAN+rVV10", "program": "dft", "energy_above_hull_meV_per_atom": 49, "magnetic_order": "antiferromagnetic"}, "notes_on_the_results": {"notes": ["The gap of these bands, 1.31 eV, is well under HSE06's, 2.38, so their edges may be other states than the real ones, or have other shapes.", "The magnetic cell is twice as large as the crystal's primitive cell. That folds the bands, so the next band can be the same one, brought from another wavevector."], "on_the_method": {"known_error": "We have no test on magnets or on bands as narrow as its electrons' and holes', whose masses depend strongly on the functional, and whose real carriers often hop as small polarons."}}, "run_times": {"this_property": ["r²SCAN+rVV10 single point with band energies, 6 runs (18 atoms, 96 k-points, spin-polarised): from 34 s (bands at 1 k-point) to 4.4 min (bands at 320 k-points) on 16 vCPUs (Intel Xeon), summing to 15 min.", "BoltzTraP2, band interpolation and Boltzmann transport (18 atoms, 8 bands, 309 irreducible k-points): 4 s on 4 vCPUs (Intel Xeon).", "Together these used 3.9 vCPU-hours."]}}